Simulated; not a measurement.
{"formula": "Ba2CoTaO6", "space_group": "I4/mmm", "property": "Bader charges", "method": {"name": "r²SCAN+U (U = 2.3 eV on Co), with Bader's analysis of the density", "program": "our DFT code", "known_error": "In our tests on over 100 crystals, our DFT code's and VASP's mean charges of an element differed by 0.01 e in the median, and by about 0.3 e at most, in perchlorates, where our DFT code's match a calculation with all the electrons."}, "notes": ["A Bader charge is not an oxidation state: in a salt it's usually smaller, and in an alloy it also counts how the atoms share the space.", "Our own script averages the atoms' charges, and gives any maximum of the density on a bond between two like atoms of a non-metal or metalloid to those atoms.", "The values leave out spin–orbit coupling.", "The remaining notes are on the crystal's structure and ground state.", "In our tests on oxides, the gap in r²SCAN with a U missed measured ones by 0.5 eV on average, and was about as often too wide as too narrow.", "r²SCAN+U can choose the wrong magnetic order, or give one to a crystal that really has none.", "With a U, an order of the d orbitals can distort a crystal far more than it really does."], "caution": "The crystal's structure or ground state is in some doubt; see the notes after the results.", "values": {"mean_charges_e": {"Ba": 1.59, "Co": 1.75, "Ta": 2.94, "O": -1.31}, "mean_basin_volumes_Å3": {"Ba": 20.8, "Co": 7.9, "Ta": 8.9, "O": 12.4}}, "structure": {"cell": {"a": 5.816, "c": 7.873}, "sites": [["Ba", "4d", 0, 0.5, 0.25], ["Co", "2a", 0, 0, 0], ["Ta", "2b", 0, 0, 0.5], ["O", "4e", 0, 0, 0.2427], ["O", "8h", 0.259, 0.259, 0]], "relaxed_in": "r²SCAN+U (U = 2.3 eV on Co)", "starting_structure": "a calculated one from the Materials Project"}, "ground_state": {"method": "r²SCAN+U", "program": "our DFT code", "energy_above_hull_meV_per_atom": 27, "magnetic_order": "antiferromagnetic", "kind_of_order_is_decided_in_this_method": false}, "notes_on_the_results": {"notes": ["The remaining notes are on the crystal's structure and ground state.", "The crystal's relaxation began in space group Fm-3m with 10 atoms in the primitive cell, and didn't keep that symmetry.", "The crystal lies 27 meV per atom above another structure of this formula, one built by analogy with a form of Ba₂CrTaO₆, in space group P6_3/mmc."]}, "run_times": {"this_property": ["Our DFT code, r²SCAN+U single point with Bader charges (20 atoms, 192 k-points, spin-polarised): 70 s on 16 vCPUs (Intel Xeon)."]}}